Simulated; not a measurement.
{"subject": "A step of wet etching: the Si–N bond of Si(CH₃)₂(NH₂)–NHSiH₃, attacked in water by two HF, with 3 further water molecules", "context": "The cluster is a free molecule that stands for one site of SiCN, with no lattice to hold it. The etchant is met in concentrated HF. Clusters and etchants are crossed systematically, so this needn't be a workable etch, and one step's rate isn't a film's etch rate.", "cluster_smiles": "C[Si:1](C)(N)[NH:2][SiH3]", "etchant_smiles": "[FH:3].F", "numbered_atoms": "1 is the centre, 2 leaves it, and 3 or an atom like it attacks. Protons on N, O, S and halogens are free to move, so the names are of the starting forms.", "total_charge": 0, "method": {"search": "A learned potential (OrbMol-v2), with a correction for the solvent that we fitted to DFT, searched at random for the complexes, intermediates and saddles, with protons passing directly or by way of the other molecules. It kept only paths on which the named etchant breaks the named bond, though a water may bind the centre too, and which leave the cluster's other bonds whole. So an attack by another of the molecules, on another bond or on a capping group may be faster. Most of that search ran on a quicker network that we taught to copy the potential, which then refined the lowest. All structures are closed shells, so no path by way of radicals, or of the solid's own electrons and holes, was searched.", "structures_and_vibrations": "B3LYP-D4 in PySCF, in a C-PCM continuum of water with SMD's radii (but at least 2 Å for metals), then converged the lowest candidates, followed each saddle downhill to both its ends by relaxations in short steps, and gave the vibrations, by differences of its forces. Its basis is def2-SVP on H to F, and def2-TZVP on heavier atoms without the main groups' f functions, with diffuse functions on N, chalcogens and halogens. Every structure, vibration and energy here is from DFT or beyond. ", "energies": "Final energies are single points by PySCF, in the def2-TZVPD basis with density fitting, in SMD's continuum of water at 25 °C, with SMD18's radii for Br and I and at least 2 Å for each metal. Elements past Kr have def2's scalar-relativistic core potentials, and there is no other relativity, no spin–orbit coupling and no counterpoise correction. The second continuum is C-PCM, with 1.2 times the van der Waals radii (1.32 Å for H, and at least 2.4 Å for metals) and no surface tensions. The values in a vacuum are on the same structures. There most ions with two or more negative charges don't bind their last electrons, which only the basis holds in. CCSD(T) is a composite estimate of its basis limit in a vacuum, with ωB97M-V's solvation energy added: Hartree–Fock in quadruple zeta, MP2's correlation extrapolated from triple and quadruple zeta (both by PySCF), and Psi4's DLPNO-CCSD(T) less its local MP2 in triple zeta, with its normal cut-offs, but for a tight one on pairs and looser ones on triples. The bases are jun-cc-pV(n+d)Z for H, B to F and Al to Cl, cc-pwCVnZ for the d block, and aug-cc-pwCVnZ less its highest diffuse shell for the heavier p block, with core potentials from Cu on. The d block's outer cores and the heavier p block's d shells are correlated, and other cores are frozen. On 14 small reactions of ours, the local approximation was 0.014 eV (0.6% of their mean size) from canonical CCSD(T) on average, and at most 0.04 eV (3%), and bound every complex a little too weakly.", "charges_and_bond_orders": "Charges, Wiberg's bond orders (both in intrinsic atomic orbitals) and frontier levels are ωB97M-V's in SMD. Atoms are numbered by their lines in that point's own structure, and angles are in degrees.", "free_energies": "A free energy adds to each method's energy the zero-point and thermal terms of a rigid rotor and harmonic oscillator, with Grimme's free-rotor entropy for soft modes, at 1 mol/L. Each state is the lowest arrangement that was found for it, with no symmetry number or entropy of conformers, so values are for one bond. Changes of conformer and of hydrogen bonds, the moves of protons away from an intermediate's centre or within the reactants' and products' complexes, and a metal's uptake of water are all taken to be fast.", "barriers_and_rates": "The barrier is the largest rise in free energy along the path, from the separate reactants, their complex, or any intermediate that is reached before that rise's top. B3LYP-D4, with estimated thermal terms, judges which minima off the path are so reached. But where such a minimum seemed deep enough to raise the barrier, and its way in lay within about 30 kJ/mol of that top, ωB97M-V at 25 °C settles it for all methods. Every method's barrier is along the path that is lowest by ωB97M-V, which needn't be its own lowest. Rates are Eyring's, with no tunnelling or recrossing. The continuum is that of pure water at 25 °C at every temperature, which is a rough stand-in for a hot or concentrated bath, and its own entropy is counted in the energy. Bringing molecules together costs a gas's entropy here, so a barrier from the separate reactants probably grows too fast with temperature, by roughly 15 kJ/mol in 100 K, and these rates give no reliable activation energy."}, "known_errors": "These calculations missed their check against measurements, in every method. On 31 measured rates of molecules in water, ωB97M-V's barriers are 13 kJ/mol (17%) off on average, which is over a hundredfold in rate. It orders 49 of 53 clearly different pairs of molecules' rates rightly, but its differences are about as far off as the measured ones are large. Against 19 etch rates of Si, Ge and their compounds, each taken as one site's barrier, it's 27 kJ/mol (30%) off, and orders only 16 of 21 clear pairs rightly, so it doesn't predict selectivities. Its 22 activation energies are 30 kJ/mol (51%) too low on average. No molecule tested an oxidation, fluoride's attack on Si, or any bond of Si or Ge but Si–O, and nothing tested HfO₂, ZrO₂, a low-k film or any III–V compound but AlN. For Si–N bonds, ωB97M-V's barriers are 38 kJ/mol (40%) too low on average against six etch rates of silicon nitride, and they wrongly make it faster than silica in dilute HF. In our own tests, three new searches in place of the one, with an earlier and less thorough way of following them up, moved 102 barriers by 4 kJ/mol (6%) on average, 13 of them by over 10, and by at most 26. Converging and vibrating the structures again in a triple-zeta basis on every atom moved 21 smaller cases' barriers by 1.2 kJ/mol (1.4%) on average, and by at most 4. The forces leave out the grid's response. Adding it, on a finer grid, moved 34 structures' free energies by 0.3 kJ/mol on average (0.4% of a typical barrier), and by at most 3.", "separate_reactants": {"about": "The zero of every level is the cluster alone at 1 mol/L, and the etchant together with its waters at 1 mol/L, each in the continuum. That leaves out the coming together of HF and HF from a dilute bath, whose free energy is +4 kJ/mol by ωB97M-V at 1 mol/L, from three waters round each.", "cluster": {"centre": "Si2", "centre's_charge": 1.62, "centre's_neighbours": [{"atoms": "Si2–N5", "group": "NH(Si), which leaves", "length_ang": 1.748, "bond_order": 0.73, "charge": -1.2, "hydrogen_bonds_accepted": 0}, {"atoms": "Si2–C1", "group": "CH₃", "length_ang": 1.865, "bond_order": 0.81, "charge": -0.91, "angle_from_the_leaving_atom": 110}, {"atoms": "Si2–C3", "group": "CH₃", "length_ang": 1.864, "bond_order": 0.81, "charge": -0.91, "angle_from_the_leaving_atom": 109}, {"atoms": "Si2–N4", "group": "NH₂", "length_ang": 1.728, "bond_order": 0.83, "charge": -1.04, "hydrogen_bonds_accepted": 0, "angle_from_the_leaving_atom": 109}], "highest_filled_eV": -9.219, "lowest_empty_eV": 0.959, "imaginary_modes_counted_as_real_per_cm": ["16i"]}, "etchant_with_its_waters": {"molecules": "2 HF + 3 H₂O", "highest_filled_eV": -11.835}}, "mechanism": "associative: the centre takes a new group, and the bond breaks afterwards", "lowest_path_found": [{"point": "the reactants' complex", "molecules": "Si₂C₂H₁₃N₂⁺ + HF₂⁻ + 3 H₂O", "free_energy_at_25_C_kJ_per_mol": {"ωB97M-V": -22.8, "PBE0-D3(BJ)": -24.8, "r²SCAN-D4": -25.4, "LC-ωPBE-D3(BJ)": -23.8, "ωB97M-V in C-PCM": -15.8}, "energy_without_thermal_terms_by_ωB97M-V_kJ_per_mol": -89.3, "centre": "Si2", "centre's_charge": 1.61, "centre's_neighbours": [{"atoms": "Si2–N5", "group": "NH(Si), which leaves", "length_ang": 1.709, "bond_order": 0.86, "charge": -1.18, "hydrogen_bonds_accepted": 0}, {"atoms": "Si2–C1", "group": "CH₃", "length_ang": 1.848, "bond_order": 0.86, "charge": -0.91, "angle_from_the_leaving_atom": 113}, {"atoms": "Si2–C3", "group": "CH₃", "length_ang": 1.848, "bond_order": 0.87, "charge": -0.91, "angle_from_the_leaving_atom": 112}, {"atoms": "Si2–N4", "group": "NH₃", "length_ang": 1.851, "bond_order": 0.57, "charge": -0.79, "hydrogen_bonds_accepted": 0, "angle_from_the_leaving_atom": 106}], "imaginary_modes_counted_as_real_per_cm": ["8i"]}, {"point": "saddle 1", "what": "Between the two ends of its descents, Si2–F8 forms and H24 moves from F8 to F7.", "unstable_mode_per_cm": "121i", "that_mode_mostly_changes": ["Si2–F8"], "free_energy_at_25_C_kJ_per_mol": {"ωB97M-V": 10.6, "PBE0-D3(BJ)": 13.6, "r²SCAN-D4": 11.5, "LC-ωPBE-D3(BJ)": 11.3, "ωB97M-V in C-PCM": 22.1}, "energy_without_thermal_terms_by_ωB97M-V_kJ_per_mol": -60.7, "centre": "Si2", "centre's_charge": 1.59, "centre's_neighbours": [{"atoms": "Si2–N5", "group": "NH(Si), which leaves", "length_ang": 1.748, "bond_order": 0.79, "charge": -1.15, "hydrogen_bonds_accepted": 1}, {"atoms": "Si2–C1", "group": "CH₃", "length_ang": 1.856, "bond_order": 0.85, "charge": -0.9, "angle_from_the_leaving_atom": 118}, {"atoms": "Si2–C3", "group": "CH₃", "length_ang": 1.86, "bond_order": 0.86, "charge": -0.89, "angle_from_the_leaving_atom": 117}, {"atoms": "Si2–N4", "group": "NH₃", "length_ang": 1.907, "bond_order": 0.53, "charge": -0.77, "hydrogen_bonds_accepted": 0, "angle_from_the_leaving_atom": 97}, {"atoms": "Si2–F8", "group": "F", "length_ang": 2.362, "bond_order": 0.15, "charge": -0.63, "hydrogen_bonds_accepted": 1, "angle_from_the_leaving_atom": 80}], "other_changing_bonds": [{"atoms": "F7–H24", "length_ang": 1.083, "bond_order": 0.47}, {"atoms": "F8–H24", "length_ang": 1.21, "bond_order": 0.35}]}, {"point": "intermediate 1", "what": "an adduct", "molecules": "Si₂C₂H₁₃N₂F + HF + 3 H₂O", "free_energy_at_25_C_kJ_per_mol": {"ωB97M-V": -31.8, "PBE0-D3(BJ)": -26.0, "r²SCAN-D4": -32.4, "LC-ωPBE-D3(BJ)": -28.2, "ωB97M-V in C-PCM": -25.2}, "energy_without_thermal_terms_by_ωB97M-V_kJ_per_mol": -111.3, "centre": "Si2", "centre's_charge": 1.62, "centre's_neighbours": [{"atoms": "Si2–N5", "group": "NH(Si), which leaves", "length_ang": 1.77, "bond_order": 0.74, "charge": -1.14, "hydrogen_bonds_accepted": 1}, {"atoms": "Si2–C1", "group": "CH₃", "length_ang": 1.879, "bond_order": 0.82, "charge": -0.89, "angle_from_the_leaving_atom": 122}, {"atoms": "Si2–C3", "group": "CH₃", "length_ang": 1.875, "bond_order": 0.82, "charge": -0.9, "angle_from_the_leaving_atom": 119}, {"atoms": "Si2–N4", "group": "NH₃", "length_ang": 2.078, "bond_order": 0.38, "charge": -0.77, "hydrogen_bonds_accepted": 0, "angle_from_the_leaving_atom": 87}, {"atoms": "Si2–F7", "group": "F", "length_ang": 1.787, "bond_order": 0.42, "charge": -0.62, "hydrogen_bonds_accepted": 1, "angle_from_the_leaving_atom": 88}]}, {"point": "saddle 2", "what": "Between the two ends of its descents, H20 moves from O10 to N5 and H29 moves from F8 to O10.", "unstable_mode_per_cm": "746i", "that_mode_mostly_changes": ["N5–H20", "O10–H20"], "free_energy_at_25_C_kJ_per_mol": {"ωB97M-V": -10.1, "PBE0-D3(BJ)": -10.4, "r²SCAN-D4": -19.9, "LC-ωPBE-D3(BJ)": -10.9, "ωB97M-V in C-PCM": -1.2}, "energy_without_thermal_terms_by_ωB97M-V_kJ_per_mol": -80.6, "centre": "Si2", "centre's_charge": 1.63, "centre's_neighbours": [{"atoms": "Si2–N5", "group": "NH(Si), which leaves", "length_ang": 1.808, "bond_order": 0.68, "charge": -1.08, "hydrogen_bonds_accepted": 1}, {"atoms": "Si2–C1", "group": "CH₃", "length_ang": 1.876, "bond_order": 0.83, "charge": -0.89, "angle_from_the_leaving_atom": 119}, {"atoms": "Si2–C3", "group": "CH₃", "length_ang": 1.873, "bond_order": 0.83, "charge": -0.9, "angle_from_the_leaving_atom": 118}, {"atoms": "Si2–N4", "group": "NH₃", "length_ang": 2.091, "bond_order": 0.37, "charge": -0.78, "hydrogen_bonds_accepted": 0, "angle_from_the_leaving_atom": 86}, {"atoms": "Si2–F7", "group": "F", "length_ang": 1.748, "bond_order": 0.46, "charge": -0.65, "hydrogen_bonds_accepted": 0, "angle_from_the_leaving_atom": 89}], "other_changing_bonds": [{"atoms": "N5–H20", "length_ang": 1.391, "bond_order": 0.34}, {"atoms": "F8–H29", "length_ang": 1.296, "bond_order": 0.28}, {"atoms": "O10–H20", "length_ang": 1.148, "bond_order": 0.49}, {"atoms": "O10–H29", "length_ang": 1.09, "bond_order": 0.55}]}, {"point": "intermediate 2", "what": "an adduct", "molecules": "Si₂C₂H₁₄N₂F⁺ + F⁻ + 3 H₂O", "free_energy_at_25_C_kJ_per_mol": {"ωB97M-V": -40.1, "PBE0-D3(BJ)": -32.2, "r²SCAN-D4": -40.6, "LC-ωPBE-D3(BJ)": -38.7, "ωB97M-V in C-PCM": -27.1}, "energy_without_thermal_terms_by_ωB97M-V_kJ_per_mol": -115.7, "centre": "Si2", "centre's_charge": 1.65, "centre's_neighbours": [{"atoms": "Si2–N5", "group": "NH₂(Si), which leaves", "length_ang": 2.011, "bond_order": 0.43, "charge": -0.95, "hydrogen_bonds_accepted": 0}, {"atoms": "Si2–C1", "group": "CH₃", "length_ang": 1.867, "bond_order": 0.83, "charge": -0.9, "angle_from_the_leaving_atom": 92}, {"atoms": "Si2–C3", "group": "CH₃", "length_ang": 1.864, "bond_order": 0.84, "charge": -0.9, "angle_from_the_leaving_atom": 95}, {"atoms": "Si2–N4", "group": "NH₃", "length_ang": 1.989, "bond_order": 0.45, "charge": -0.77, "hydrogen_bonds_accepted": 0, "angle_from_the_leaving_atom": 167}, {"atoms": "Si2–F7", "group": "F", "length_ang": 1.663, "bond_order": 0.58, "charge": -0.59, "hydrogen_bonds_accepted": 0, "angle_from_the_leaving_atom": 84}], "imaginary_modes_counted_as_real_per_cm": ["12i"]}, {"point": "saddle 3", "what": "Between the two ends of its descents, Si2–N5 breaks.", "unstable_mode_per_cm": "64i", "that_mode_mostly_changes": ["Si2–N5"], "free_energy_at_25_C_kJ_per_mol": {"ωB97M-V": -16.5, "PBE0-D3(BJ)": -7.4, "r²SCAN-D4": -12.8, "LC-ωPBE-D3(BJ)": -11.2, "ωB97M-V in C-PCM": -4.9}, "energy_without_thermal_terms_by_ωB97M-V_kJ_per_mol": -91.6, "centre": "Si2", "centre's_charge": 1.7, "centre's_neighbours": [{"atoms": "Si2–N5", "group": "NH₂(Si), which leaves", "length_ang": 2.557, "bond_order": 0.17, "charge": -1.0, "hydrogen_bonds_accepted": 0}, {"atoms": "Si2–C1", "group": "CH₃", "length_ang": 1.853, "bond_order": 0.86, "charge": -0.9, "angle_from_the_leaving_atom": 83}, {"atoms": "Si2–C3", "group": "CH₃", "length_ang": 1.854, "bond_order": 0.86, "charge": -0.9, "angle_from_the_leaving_atom": 84}, {"atoms": "Si2–N4", "group": "NH₃", "length_ang": 1.833, "bond_order": 0.62, "charge": -0.8, "hydrogen_bonds_accepted": 0, "angle_from_the_leaving_atom": 77}, {"atoms": "Si2–F7", "group": "F", "length_ang": 1.672, "bond_order": 0.56, "charge": -0.62, "hydrogen_bonds_accepted": 0, "angle_from_the_leaving_atom": 170}]}, {"point": "the products' complex", "molecules": "SiC₂H₉NF₂ + SiH₅N + 3 H₂O", "free_energy_at_25_C_kJ_per_mol": {"ωB97M-V": -81.4, "PBE0-D3(BJ)": -68.4, "r²SCAN-D4": -78.7, "LC-ωPBE-D3(BJ)": -70.9, "ωB97M-V in C-PCM": -70.6}, "energy_without_thermal_terms_by_ωB97M-V_kJ_per_mol": -153.4, "centre": "Si2", "centre's_charge": 1.74, "centre's_neighbours": [{"atoms": "Si2–N5", "group": "NH₂(Si), which leaves", "length_ang": 5.29, "bond_order": 0, "charge": -1.01, "hydrogen_bonds_accepted": 1}, {"atoms": "Si2–C1", "group": "CH₃", "length_ang": 1.866, "bond_order": 0.82, "charge": -0.91}, {"atoms": "Si2–C3", "group": "CH₃", "length_ang": 1.866, "bond_order": 0.82, "charge": -0.91}, {"atoms": "Si2–N4", "group": "NH₃", "length_ang": 2.067, "bond_order": 0.38, "charge": -0.77, "hydrogen_bonds_accepted": 0}, {"atoms": "Si2–F7", "group": "F", "length_ang": 1.74, "bond_order": 0.48, "charge": -0.62, "hydrogen_bonds_accepted": 1}, {"atoms": "Si2–F8", "group": "F", "length_ang": 1.669, "bond_order": 0.57, "charge": -0.59, "hydrogen_bonds_accepted": 1}]}], "barrier": {"at_25_C_kJ_per_mol": {"ωB97M-V": 33.4, "PBE0-D3(BJ)": 38.4, "r²SCAN-D4": 36.9, "LC-ωPBE-D3(BJ)": 35.1, "ωB97M-V in C-PCM": 37.8}, "range_over_the_methods_kJ_per_mol": 5.0, "that_range_as_percent_of_ωB97M-V's_barrier": 15, "by_ωB97M-V_it_runs": "from the reactants' complex to saddle 1", "its_parts_by_ωB97M-V_kJ_per_mol": {"energy_in_a_vacuum": 93.1, "the_continuum": -64.5, "zero_point_energy": 1.5, "thermal_enthalpy": -2.0, "minus_T_times_entropy": 5.3}, "the_same_rise_by_the_structures'_B3LYP-D4_kJ_per_mol": 40.0}, "rates": [{"celsius": 25, "barrier_by_ωB97M-V_kJ_per_mol": 33.4, "log10_of_the_rate_per_second_with_1_mol_per_L_of_etchant_with_its_parts_together": {"ωB97M-V": 6.9, "PBE0-D3(BJ)": 6.1, "r²SCAN-D4": 6.3, "LC-ωPBE-D3(BJ)": 6.6, "ωB97M-V in C-PCM": 6.2}}, {"celsius": 80, "barrier_by_ωB97M-V_kJ_per_mol": 34.4, "log10_of_the_rate_per_second_with_1_mol_per_L_of_etchant_with_its_parts_together": {"ωB97M-V": 7.8, "PBE0-D3(BJ)": 7.0, "r²SCAN-D4": 7.3, "LC-ωPBE-D3(BJ)": 7.5, "ωB97M-V in C-PCM": 7.1}}], "net_reaction": {"about": "That bond's reaction with the neutral reagent, between separate molecules in the continuum with no explicit water, each at 1 mol/L but for water, which is pure. Against eight measured equilibria, ωB97M-V's net reactions are 28 kJ/mol (109%) too favourable for the four in which HF replaces a borate's OH, and 6 (47%) off on average for the rest. Against the NBS tables (Wagman et al., J. Phys. Chem. Ref. Data 11, Suppl. 2, 1982), ωB97M-V in SMD hydrates a lone HF 14 kJ/mol (43%) too weakly, and a water 4 kJ/mol (16%) too strongly, which by itself makes the side with HF too high.", "smiles": "C[Si](C)(N)N[SiH3] + F >> C[Si](C)(N)F + N[SiH3]", "free_energy_at_25_C_kJ_per_mol": {"ωB97M-V": -88.2, "PBE0-D3(BJ)": -82.3, "r²SCAN-D4": -91.3, "LC-ωPBE-D3(BJ)": -82.8, "CCSD(T)": -85.4, "ωB97M-V in C-PCM": -88.5}, "energy_without_thermal_terms_by_ωB97M-V_kJ_per_mol": -84.2}, "other_saddles_or_held_points": {"about": "These are the structures' own B3LYP-D4 energies, with no thermal terms, above the reactants' complex. None is on the paths above.", "list": [{"between": ["the products' complex", "an adduct"], "is_a_saddle": true, "energy_kJ_per_mol": 21.2, "changing_bonds_ang": ["Si–N 2.48"]}, {"between": ["intermediate 2", "an adduct"], "is_a_saddle": true, "energy_kJ_per_mol": 28.5, "changing_bonds_ang": ["Si–F 2.34"]}, {"between": ["intermediate 2", "an adduct"], "is_a_saddle": true, "energy_kJ_per_mol": 34.3, "changing_bonds_ang": ["Si–O 2.26"]}, {"between": ["the products' complex", "an adduct"], "is_a_saddle": true, "energy_kJ_per_mol": 42.2, "changing_bonds_ang": ["Si–N 2.50"]}]}, "starts_in_the_search": 10518, "series": ["Si–NHSiH₃, with NH₂ or CH₃ on the centre, in which what changes is the number of CH₃ groups on the centre", "Si(CH₃)₂(NH₂)–NHSiH₃ with each etchant"], "structures_ang": {"the separate cluster": ["C 0.897 -0.432 -1.919", "Si -0.226 0.006 -0.495", "C -1.504 1.267 -0.995", "N -1.025 -1.435 0.025", "N 0.718 0.642 0.831", "Si 0.964 -0.075 2.375", "H 0.323 -0.764 -2.800", "H 1.501 0.442 -2.215", "H 1.592 -1.239 -1.634", "H -2.058 0.946 -1.892", "H -2.231 1.432 -0.182", "H -1.025 2.236 -1.218", "H -0.502 -2.303 0.130", "H -1.777 -1.390 0.711", "H 1.195 1.532 0.678", "H 1.566 -1.434 2.292", "H 1.887 0.795 3.150", "H -0.295 -0.225 3.157"], "the reactants' complex": ["C 1.036 1.936 1.996", "Si 1.117 1.098 0.351", "C 2.499 1.617 -0.759", "N -0.420 1.665 -0.511", "N 0.990 -0.602 0.472", "Si 1.652 -1.868 -0.506", "F -2.739 -1.270 -1.368", "F -1.853 -2.989 -0.123", "O -0.984 0.102 -2.835", "O -1.335 -1.588 2.135", "O -2.678 0.464 0.743", "H 0.958 3.029 1.877", "H 0.161 1.586 2.568", "H 1.942 1.714 2.583", "H 2.415 1.149 -1.754", "H 2.485 2.711 -0.894", "H 3.472 1.336 -0.326", "H -0.529 1.209 -1.446", "H -0.464 2.681 -0.649", "H 0.314 -0.932 1.171", "H 0.946 -2.049 -1.803", "H 3.071 -1.571 -0.821", "H 1.566 -3.139 0.254", "H -2.818 -0.107 -0.046", "H -2.265 -2.199 -0.723", "H -0.250 -0.496 -3.041", "H -1.631 -0.456 -2.336", "H -1.583 -2.027 2.962", "H -1.541 -2.230 1.418", "H -2.261 -0.150 1.386", "H -1.274 1.376 0.023"], "saddle 1": ["C 2.505 -0.697 -1.483", "Si 0.836 -0.350 -0.748", "C -0.643 -0.221 -1.868", "N 0.489 -2.098 -0.069", "N 0.762 0.494 0.780", "Si 1.532 0.120 2.299", "F -0.603 3.292 -1.832", "F 1.164 1.876 -1.469", "O -2.044 0.623 1.391", "O -2.099 -2.134 1.169", "O -2.886 2.624 -0.442", "H 2.414 -1.479 -2.256", "H 3.189 -1.074 -0.704", "H 2.950 0.196 -1.938", "H -0.356 0.204 -2.841", "H -1.098 -1.209 -2.042", "H -1.409 0.433 -1.425", "H -0.430 -2.157 0.425", "H 0.442 -2.772 -0.842", "H 0.820 1.498 0.582", "H 0.897 0.929 3.366", "H 2.990 0.408 2.297", "H 1.340 -1.322 2.584", "H 0.228 2.618 -1.665", "H -2.108 -2.534 2.051", "H -2.145 0.962 2.294", "H -1.068 0.619 1.223", "H -2.189 -1.164 1.327", "H 1.201 -2.461 0.574", "H -2.067 2.849 -0.931", "H -2.612 1.928 0.192"], "intermediate 1": ["C -0.821 0.013 -1.645", "Si -0.768 0.904 0.008", "C -2.001 2.280 0.327", "N 0.508 2.285 -0.875", "N 0.514 0.608 1.192", "Si 0.244 -0.159 2.732", "F -1.724 -0.355 0.841", "F 2.909 0.629 -1.877", "O 2.365 -1.016 -0.208", "O -1.386 -2.973 0.243", "O 0.991 -3.160 -1.104", "H -1.078 0.720 -2.451", "H 0.164 -0.414 -1.891", "H -1.557 -0.803 -1.658", "H -2.944 1.905 0.749", "H -2.232 2.823 -0.605", "H -1.578 3.013 1.035", "H 0.052 2.743 -1.670", "H 0.800 3.035 -0.241", "H 1.246 1.318 1.243", "H 0.085 -1.627 2.608", "H 1.464 0.099 3.544", "H -0.916 0.378 3.488", "H -1.322 -3.443 1.088", "H 1.364 1.849 -1.242", "H 2.686 -0.106 -1.190", "H 1.688 -0.528 0.332", "H 0.775 -3.080 -2.046", "H -1.526 -2.031 0.488", "H 0.119 -3.103 -0.636", "H 1.881 -1.805 -0.578"], "saddle 2": ["C -2.487 0.923 -0.524", "Si -0.688 1.393 -0.276", "C 0.192 2.588 -1.420", "N -0.194 -0.145 -1.604", "N 0.303 0.480 0.929", "Si 0.887 1.290 2.384", "F -1.040 2.571 0.965", "F -1.036 -2.742 -0.488", "O 1.473 -3.402 -0.852", "O -0.979 -1.602 1.603", "O 2.614 -0.970 -0.283", "H -2.718 0.730 -1.583", "H -2.711 -0.003 0.031", "H -3.165 1.707 -0.156", "H 1.276 2.381 -1.418", "H -0.157 2.473 -2.459", "H 0.046 3.635 -1.118", "H -0.618 0.030 -2.518", "H 0.813 -0.233 -1.762", "H -0.433 -0.628 1.334", "H 1.914 0.386 2.963", "H -0.202 1.447 3.372", "H 1.531 2.596 2.111", "H 1.093 -0.026 0.491", "H 2.264 -1.881 -0.447", "H 1.693 -4.111 -0.231", "H 0.507 -3.215 -0.706", "H -1.881 -1.370 1.880", "H -1.051 -2.155 0.666", "H -0.527 -1.072 -1.293", "H 3.281 -1.077 0.410"], "intermediate 2": ["C -1.167 -1.088 -0.096", "Si 0.472 -0.688 0.704", "C 0.869 -1.347 2.401", "N 1.364 -2.206 -0.220", "N -0.195 1.097 1.344", "Si 0.984 2.249 2.045", "F 1.634 0.223 -0.059", "F -1.094 2.277 -0.899", "O 0.265 1.267 -2.831", "O 0.951 -1.381 -3.013", "O -3.572 1.519 -0.992", "H -2.009 -0.711 0.505", "H -1.228 -0.616 -1.089", "H -1.294 -2.173 -0.232", "H 0.671 -2.430 2.442", "H 0.287 -0.858 3.196", "H 1.939 -1.200 2.624", "H 1.292 -2.061 -1.244", "H 0.939 -3.113 -0.006", "H 0.654 -0.439 -2.935", "H 1.591 3.006 0.932", "H 0.262 3.165 2.958", "H 2.011 1.499 2.796", "H -0.975 0.933 1.989", "H -2.616 1.804 -0.959", "H -0.137 1.607 -3.643", "H -0.280 1.656 -2.081", "H 0.188 -1.850 -3.383", "H -0.616 1.561 0.493", "H 2.360 -2.282 0.007", "H -3.550 0.581 -0.753"], "saddle 3": ["C -0.090 -1.886 -1.287", "Si 1.132 -1.445 0.035", "C 2.820 -0.756 -0.296", "N 0.396 -0.876 1.615", "N 0.362 0.934 -0.497", "Si 0.972 1.748 -1.917", "F 1.502 -2.965 0.624", "F 1.061 1.578 2.201", "O -1.470 2.076 2.693", "O -2.411 -0.295 1.403", "O -2.655 0.521 -1.203", "H 0.002 -1.239 -2.169", "H -1.117 -1.791 -0.901", "H 0.062 -2.931 -1.598", "H 2.931 -0.502 -1.362", "H 3.006 0.155 0.291", "H 3.591 -1.500 -0.043", "H 0.742 0.090 1.923", "H 0.592 -1.539 2.373", "H -2.604 -0.056 0.465", "H 0.146 2.922 -2.308", "H 2.350 2.209 -1.629", "H 0.989 0.802 -3.059", "H -0.658 0.831 -0.525", "H -2.704 -0.189 -1.863", "H -0.499 1.933 2.531", "H -1.888 1.286 2.296", "H -3.140 -0.863 1.692", "H 0.608 1.413 0.383", "H -0.641 -0.785 1.556", "H -3.385 1.120 -1.423"], "the products' complex": ["C 1.540 3.157 -1.426", "Si 0.402 1.825 -0.787", "C 0.731 -0.005 -0.946", "N -0.534 1.776 -2.629", "N -0.276 -3.240 0.581", "Si 1.166 -3.405 1.545", "F 0.934 1.947 0.865", "F -1.118 2.287 -0.275", "O -1.938 -1.270 1.806", "O -0.039 0.446 2.916", "O -3.177 0.277 -0.109", "H 0.988 4.111 -1.493", "H 2.403 3.312 -0.762", "H 1.909 2.923 -2.437", "H -0.221 -0.555 -0.864", "H 1.407 -0.376 -0.162", "H 1.164 -0.245 -1.929", "H 0.098 1.486 -3.382", "H -1.324 1.124 -2.640", "H -0.154 -2.824 -0.344", "H 2.239 -4.228 0.921", "H 0.771 -4.042 2.824", "H 1.712 -2.050 1.796", "H -0.838 -4.088 0.477", "H -1.388 -1.975 1.376", "H 0.339 0.981 2.185", "H -0.909 2.692 -2.896", "H -2.566 1.026 -0.210", "H 0.697 -0.107 3.221", "H -1.278 -0.662 2.212", "H -2.739 -0.297 0.566"]}, "run_times": ["search by a learned potential (OrbMol-v2) plus a model of solvation (31 atoms): 975 s on 32 vCPUs (Intel Xeon).", "convergence of saddles, with the descents to their ends, by B3LYP-D4 in C-PCM water, in PySCF, 7 runs (31 atoms): 627 to 1,226 s each on 8 vCPUs (AMD EPYC, Intel Xeon).", "relaxation of the lowest candidates by B3LYP-D4 in C-PCM water, in PySCF, 5 runs (31 atoms): 85 to 610 s each on 8 vCPUs (AMD EPYC, Intel Xeon).", "vibrations by B3LYP-D4 in C-PCM water, in PySCF, 7 runs (31 atoms): 477 to 976 s each on 32 vCPUs (AMD EPYC, Intel Xeon).", "def2-TZVPD single points in PySCF, in four functionals in SMD water, and in ωB97M-V also in C-PCM and a vacuum, 16 runs (2 to 31 atoms): 11 to 2,792 s each on 4 vCPUs (AMD EPYC, Intel Xeon).", "search by a learned potential (OrbMol-v2) plus a model of solvation, 3 runs (13 to 18 atoms): 31 to 253 s each on 16 vCPUs (AMD EPYC).", "relaxation of the lowest candidates by B3LYP-D4 in C-PCM water, in PySCF, 5 runs (2 to 18 atoms): 12 to 250 s each on 4 vCPUs (AMD EPYC, Intel Xeon).", "vibrations by B3LYP-D4 in C-PCM water, in PySCF (18 atoms): 185 s on 16 vCPUs (Intel Xeon).", "vibrations by B3LYP-D4 in C-PCM water, in PySCF, 4 runs (2 to 13 atoms): 7 to 175 s each on 4 vCPUs (AMD EPYC).", "search by a learned potential (OrbMol-v2) plus a model of solvation, 2 runs (2 to 7 atoms): 11 to 22 s each on 4 vCPUs (AMD EPYC)."]}